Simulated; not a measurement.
{"material": "amorphous Ta₈₈Zr₁₂ oxide", "family": "optical oxide films and glasses", "design": {"base": "Ta", "second": "Zr", "second_percent": 12, "third": null, "third_percent": 0, "fourth": null, "fourth_percent": 0}, "nominal_atomic_percent": {"O": 70.93, "Ta": 25.58, "Zr": 3.49}, "method": "One cell of this glass, which learned potentials quenched from the melt and DFT then relaxed. One cell's values scatter about the glass's. Springs kept the hot anions from pairing. So fast a quench leaves more disorder than a real glass has, and the composition may really crystallise or unmix. VASP then calculated the cells in r²SCAN+rVV10 at one k-point, without spin. A cell counts as relaxed if no force is over 0.15 eV/Å. A learned potential proposes how the ions follow a strain or a field, and directions in which it slides are pinned. That can leave one cell's modulus a fifth too high. The moduli are Voigt's averages, an upper bound. Neighbours are counted within 1.32 times the cation's usual distance to its three nearest anions, and their means are over the cations. The mean bond length averages each kind of bond's median. The formation energy is from the elements' crystals and molecules, whose runs had their own cutoff and k-meshes, with no correction. The electrons' responses are plain r²SCAN's. The spectrum is of independent electrons on a finer mesh, with the empty bands raised by HSE06's shift. Tauc's line is fitted where α is 30,000 to 200,000 per cm, and no gap is given where it ends well below the cells' lowest transitions. The index is at 633 nm, from ε∞ in a finite field, with that spectrum's dispersion.", "check_against_measurements": {"summary": "Against measurements on dense films and bulk glasses of oxides and oxynitrides, this method's mean error, and its root-mean-square error in a change, were: density 1% low and 5% (45 cases); Young's modulus 18% low and 21% (29 cases); index 1% high and 3% (34 cases); dielectric constant κ 3% low and 37% (76 cases); Tauc gap 13% low and 23% (31 cases, and 1 with no value). Over amorphous materials of all sorts, they were 1% high and 2% for 50 bond lengths, and 1% high and 13% for 53 coordination numbers. No formation energy or thermal conductivity was compared.", "properties": {"density": {"bar": "met", "least_change_taken_as_resolved": "12%"}, "Young's modulus": {"bar": "missed, with an error in a change of 21% (23% among films), against a bar of 11% and 64% for predicting no change", "least_change_taken_as_resolved": "26%"}, "refractive index": {"bar": "missed, with an error in a change of 4.1% among films, against a bar of 3.5% and 19% for predicting no change", "least_change_taken_as_resolved": "7%"}, "dielectric constant κ": {"bar": "missed, with an error in a change of 37% (45% among films), against a bar of 15% and 90% for predicting no change", "least_change_taken_as_resolved": "57%"}, "Tauc gap": {"bar": "missed, with an error in a change of 23%, against a bar of 9% and 39% for predicting no change", "least_change_taken_as_resolved": "26%"}, "mean bond length": {"bar": "missed, with an error in a change of 2.7% among films, against a bar of 2% and 22% for predicting no change", "least_change_taken_as_resolved": "4%"}, "mean coordination number": {"bar": "missed, with an error in a change of 13% (15% among films), against a bar of 10% and 69% for predicting no change", "least_change_taken_as_resolved": "17%"}}}, "atoms_in_the_cell": {"O": 71, "Ta": 26, "Zr": 3}, "density_g_per_cm3": 7.823, "youngs_modulus_gpa": 119.898, "mean_coordination": 5.966, "mean_bond_length_angstrom": 1.99, "formation_energy_ev_per_atom": -3.079, "static_dielectric_constant": 21.619, "refractive_index": 2.183, "tauc_gap_ev": 4.575, "bulk_modulus_gpa": 92.036, "shear_modulus_gpa": 46.73, "electronic_dielectric_constant": 4.564, "hse06_gap_between_levels_at_gamma_ev": 4.715, "failures": [], "structure_from_the_learned_potential": {"cubic_cell_side_angstrom": 10.976, "positions_angstrom": {"O": [[6.196, 7.646, 10.078], [8.388, 8.58, 8.568], [4.358, 0.354, 1.932], [4.642, 10.375, 6.803], [1.894, 3.344, 7.972], [0.797, 3.481, 5.347], [0.271, 1.137, 6.993], [0.833, 7.233, 1.193], [10.129, 3.139, 8.241], [0.174, 4.035, 2.168], [2.526, 9.216, 5.411], [4.365, 3.675, 9.013], [9.032, 5.746, 0.049], [6.946, 2.418, 1.161], [2.178, 5.735, 3.449], [0.775, 9.279, 7.325], [3.244, 3.941, 5.797], [8.449, 10.836, 10.387], [9.151, 0.035, 7.178], [3.144, 0.432, 8.951], [2.011, 8.421, 9.864], [2.506, 1.072, 6.561], [9.253, 8.116, 6.075], [7.125, 10.529, 5.623], [10.317, 1.909, 3.502], [1.889, 2.463, 10.211], [7.312, 3.992, 9.703], [10.941, 1.441, 1.029], [4.27, 1.558, 4.394], [0.698, 4.653, 10.112], [6.099, 8.211, 1.969], [8.084, 8.7, 3.974], [8.28, 8.443, 0.394], [0.244, 0.552, 9.482], [6.66, 1.581, 4.05], [6.255, 7.895, 6.656], [1.744, 0.632, 4.223], [9.587, 3.394, 10.895], [2.465, 5.692, 8.304], [10.655, 9.101, 10.782], [5.404, 1.7, 7.028], [6.092, 4.653, 7.021], [4.363, 6.037, 2.115], [3.95, 8.48, 0.731], [8.542, 4.085, 2.543], [5.774, 1.686, 9.547], [8.403, 5.885, 7.864], [1.746, 6.613, 6.0], [0.344, 7.925, 4.109], [5.459, 10.154, 10.225], [1.281, 10.296, 1.318], [4.943, 9.846, 4.3], [2.487, 4.241, 0.759], [6.663, 10.613, 2.211], [7.709, 2.276, 7.665], [2.382, 3.006, 3.228], [2.87, 8.695, 2.818], [7.861, 6.105, 4.932], [3.959, 5.869, 10.428], [4.078, 7.234, 4.853], [4.825, 3.336, 2.442], [10.659, 10.357, 4.795], [10.269, 5.523, 4.409], [6.732, 10.254, 8.167], [9.498, 10.341, 1.954], [6.534, 5.414, 0.865], [0.068, 5.517, 7.487], [3.412, 8.008, 7.631], [10.677, 6.954, 9.553], [9.111, 3.065, 5.442], [9.342, 7.391, 2.336]], "Ta": [[3.27, 4.519, 2.407], [4.715, 9.539, 2.452], [5.037, 0.217, 8.72], [10.003, 7.345, 0.399], [8.181, 9.517, 6.86], [7.132, 6.16, 6.601], [9.418, 2.023, 6.972], [9.94, 3.734, 3.775], [2.615, 2.348, 4.972], [1.562, 4.766, 6.55], [1.143, 10.531, 5.93], [2.211, 7.447, 4.235], [1.981, 8.662, 0.715], [10.218, 10.897, 10.942], [1.63, 1.482, 8.483], [4.354, 8.526, 6.204], [7.832, 4.087, 0.718], [9.526, 7.27, 4.323], [0.434, 3.267, 0.509], [5.167, 6.782, 0.506], [2.774, 4.403, 9.653], [6.198, 3.223, 8.401], [7.931, 9.196, 2.234], [7.197, 9.261, 9.855], [5.585, 0.622, 5.48], [5.74, 1.69, 2.442]], "Zr": [[9.828, 5.013, 9.098], [1.321, 7.523, 8.171], [0.2, 0.26, 2.989]]}}, "structure_relaxed_by_dft": {"cubic_cell_side_angstrom": 10.908, "positions_angstrom": {"O": [[6.152, 7.605, 9.979], [8.347, 8.502, 8.463], [4.324, 0.372, 1.89], [4.622, 10.334, 6.763], [1.903, 3.337, 7.888], [0.8, 3.361, 5.227], [0.291, 1.133, 6.936], [0.858, 7.107, 1.178], [10.033, 2.901, 8.388], [0.164, 4.029, 2.218], [2.533, 9.14, 5.386], [4.341, 3.734, 8.958], [8.934, 5.701, 0.036], [6.874, 2.397, 1.142], [2.147, 5.623, 3.587], [0.836, 9.308, 7.35], [3.211, 3.924, 5.695], [8.439, 10.77, 10.297], [9.122, 10.898, 7.182], [3.139, 0.439, 8.891], [2.125, 8.462, 9.873], [2.515, 1.068, 6.485], [9.251, 7.996, 6.044], [7.119, 10.541, 5.561], [10.113, 1.894, 3.491], [1.898, 2.465, 10.15], [7.352, 3.971, 9.591], [10.879, 1.44, 1.047], [4.265, 1.533, 4.286], [0.64, 4.614, 10.046], [6.099, 8.118, 1.925], [8.044, 8.631, 3.987], [8.285, 8.374, 0.345], [0.297, 0.506, 9.437], [6.656, 1.622, 4.032], [6.303, 7.9, 6.531], [1.724, 0.584, 4.179], [9.512, 3.363, 0.018], [2.301, 5.675, 8.202], [10.718, 9.022, 10.769], [5.31, 1.741, 6.99], [6.04, 4.651, 6.933], [4.213, 6.084, 2.062], [3.952, 8.503, 0.745], [8.45, 4.123, 2.556], [5.723, 1.727, 9.511], [8.34, 5.843, 7.813], [1.614, 6.676, 6.029], [0.356, 7.949, 3.995], [5.477, 10.12, 10.19], [1.249, 10.269, 1.404], [4.909, 9.755, 4.284], [2.442, 4.255, 0.753], [6.606, 10.516, 2.224], [7.618, 2.227, 7.584], [2.359, 2.896, 3.092], [2.835, 8.598, 2.791], [7.872, 5.994, 4.836], [3.823, 5.918, 10.31], [4.065, 7.141, 4.847], [4.823, 3.406, 2.459], [10.532, 10.309, 4.834], [10.337, 5.496, 4.44], [6.708, 10.203, 8.094], [9.423, 10.258, 1.934], [6.401, 5.362, 0.804], [10.791, 5.095, 7.314], [3.502, 7.964, 7.609], [10.633, 6.878, 9.422], [9.06, 3.132, 5.505], [9.274, 7.34, 2.301]], "Ta": [[3.233, 4.509, 2.426], [4.725, 9.499, 2.394], [5.03, 0.234, 8.671], [9.98, 7.252, 0.329], [8.135, 9.427, 6.757], [7.123, 6.116, 6.504], [9.348, 1.957, 6.966], [9.842, 3.731, 3.81], [2.56, 2.351, 4.889], [1.471, 4.777, 6.448], [1.157, 10.486, 5.891], [2.191, 7.4, 4.249], [1.935, 8.627, 0.815], [10.197, 10.825, 10.894], [1.631, 1.489, 8.418], [4.389, 8.487, 6.131], [7.76, 4.056, 0.733], [9.507, 7.206, 4.283], [0.461, 3.261, 0.56], [5.096, 6.765, 0.456], [2.706, 4.402, 9.577], [6.141, 3.23, 8.329], [7.89, 9.068, 2.218], [7.188, 9.212, 9.773], [5.534, 0.647, 5.444], [5.673, 1.707, 2.464]], "Zr": [[9.683, 4.857, 9.05], [1.454, 7.618, 8.224], [0.116, 0.264, 3.016]]}}, "run_times": ["melt and quench on the learned potential PET-MAD-S 1.6 (with VASP's single points, to correct its pressure), 6 runs (100 to 103 atoms): 4,658 to 5,398 s each on 4 vCPUs (AMD EPYC, Intel Xeon).", "r²SCAN+rVV10 relaxation in VASP, 6 runs (100 to 103 atoms): 427 to 4,885 s each on 16 vCPUs (AMD EPYC, Intel Xeon).", "r²SCAN response to a field in VASP, 4 runs (100 to 103 atoms): 1,276 to 4,149 s each on 16 vCPUs (AMD EPYC, Intel Xeon).", "r²SCAN+rVV10 force constants in VASP, 4 runs (100 to 103 atoms): 489 to 752 s each on 16 vCPUs (AMD EPYC).", "r²SCAN+rVV10 elastic constants in VASP, 6 runs (100 to 103 atoms): 877 to 1,631 s each on 16 vCPUs (AMD EPYC, Intel Xeon).", "HSE06 levels in VASP, 4 runs (100 to 103 atoms): 223 to 385 s each on 16 vCPUs (AMD EPYC, Intel Xeon).", "r²SCAN optical spectrum in VASP, 4 runs (100 to 103 atoms): 526 to 1,095 s each on 16 vCPUs (AMD EPYC, Intel Xeon).", "r²SCAN response to a field in VASP (again, by damped steps, as the Born charges had missed their sum rule) (103 atoms): 3,042 s on 16 vCPUs (AMD EPYC)."]}